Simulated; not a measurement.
{"formula": "Bi2Te3", "space_group": "R-3m", "property": "a dopant's or impurity's charge states, levels and formation energy", "of": {"defect": "P on Te's site", "site": ["Te", "6c", 0, 0, 0.2137]}, "series": ["Guests on Te's site in Bi2Te3 (R-3m)", "P on Te's site in different crystals"], "results": {"r²SCAN+rVV10": {"method": {"name": "r²SCAN+rVV10 supercell at one k-point, searched from several starting structures in PBEsol, corrected for its size, and set against HSE06's band edges, with the energies of the states that are stable or nearly so from a larger supercell of 95 atoms at four k-points", "program": "VASP 6.6.1 for the supercells and the alignment of the band edges, and our DFT code for the host's permittivities, gap in HSE06 and competing phases, with our own scripts for the search, the relaxations and the size correction", "known_error": "As it's run here, 23 levels of single acceptors were 0.20 eV from measured ones on average, or 48% of their mean depth, and mostly too deep. It gave no value for 1 more, which may be the harder ones. For impurities of all sorts it missed our pass mark in Ge, since it lacked over a fifth of the levels and it often mistook the change from one guest to another: 29 levels were 24% of the gap off on average, and mostly too high. The tests of the method as it's run here weren't blind: the calculation, and our rules for which values count, were refined after results on those cases had been seen, though nothing was fitted to them. With earlier builds and no larger supercell, a blind test missed our pass mark on 15 acceptors, whose depths were 0.20 eV from measured ones on average (75% of the mean depth), and mostly too large. Formation energies were checked only for 8 interstitial 3d metals in Si, and were 0.43 eV (16%) from measured ones on average, and mostly too low.", "formation_energies": "They are VASP's, all lowered by 0.02 eV, which is our DFT code's difference from it on single points at a charge of −1, each with its own elements. That is because VASP's PAW files here are lighter."}, "values": {"host_band_gap_in_HSE06_eV": 0.84, "stable_charges": [0, -1], "transition_levels": [{"charges": "0/-1", "rests_on": "a hydrogen-like model with r²SCAN's band mass", "above_valence_band_eV": 0.0, "below_conduction_band_eV": 0.84, "kind": "shallow acceptor"}], "formation_energy_with_fermi_level_at_valence_band_top_eV": {"+1": 1.3, "0": 1.1, "-1": 1.1}, "formation_energy_with_fermi_level_in_mid_gap_eV": 0.68, "growth_for_these_energies": {"favours_the_defect": "most", "chemical_potentials_from_elements_at_0_K_eV": {"P": 0.0, "Te": -0.45}, "in_equilibrium_with": ["elemental P", "solid Bi₈Te₇ from the Materials Project"]}}, "bader_charges": {"method": "Bader's partition of r²SCAN+rVV10's density in our DFT code, on VASP's structures and spins, in units of e. They are usually much smaller than formal charges.", "by_the_cell's_charge": {"−1": {"guest": -0.66, "atom_that_it_replaces": -0.42, "nearest_neighbours": [{"element": "Bi", "count": 3, "mean_charge": 0.73, "in_the_perfect_crystal": 0.74}]}}}, "second_code": {"method": "Our DFT code repeated the stable states in r²SCAN+rVV10 as single points on VASP's structures and spins, with its own PAW files and its own energies of the elements. It then searched each for a lower electronic state, with the spin free and the atoms held. The structures, the band edges, any change in a larger supercell and any hydrogen-like estimate are taken from the first calculation, so those aren't checked.", "formation_energy_from_the_elements_in_mid_gap": {"VASP_eV": 1.14, "dft_eV": 1.13, "difference_as_percent": -1.4}, "search_by_charge": {"−1": "It found no state more than 0.05 eV lower."}}}, "HSE06": {"method": {"name": "HSE06 supercell at one k-point, with the atoms relaxed from where r²SCAN+rVV10 left them after a search in PBEsol, and corrected for its size, with r²SCAN+rVV10's changes of energy in a larger supercell of 95 atoms at four k-points", "program": "Our DFT code, after the semilocal runs in VASP 6.6.1, with our own scripts for the search, the relaxations and the size correction", "known_error": "As it's run here, 22 levels of single acceptors were 0.12 eV from measured ones on average, or 29% of their mean depth. It gave no value for 2 more, which may be the harder ones. For impurities of all sorts it missed our pass mark in Ge, since it lacked over a fifth of the levels and it often mistook the change from one guest to another: 30 levels were 24% of the gap off on average, and mostly too high. The tests of the method as it's run here weren't blind: the calculation, and our rules for which values count, were refined after results on those cases had been seen, though nothing was fitted to them."}, "values": {"host_band_gap_eV": 0.86, "stable_charges": [0, -1], "transition_levels": [{"charges": "0/-1", "rests_on": "a hydrogen-like model with r²SCAN's band mass", "above_valence_band_eV": 0.0, "below_conduction_band_eV": 0.86, "kind": "shallow acceptor"}]}}, "DD-RSH-CAM": {"method": {"name": "DD-RSH-CAM supercell at one k-point, with the atoms relaxed from where r²SCAN+rVV10 left them after a search in PBEsol, and corrected for its size, with r²SCAN+rVV10's changes of energy in a larger supercell of 95 atoms at four k-points", "program": "Our DFT code, after the semilocal runs in VASP 6.6.1, with our own scripts for the search, the relaxations and the size correction", "known_error": "As it's run here, 20 levels of single acceptors were 0.53 eV from measured ones on average, or 122% of their mean depth, and mostly too deep. We count that as a miss. It gave no value for 4 more, which may be the harder ones. For impurities of all sorts it missed our pass mark in Ge, since it lacked over a fifth of the levels and it often mistook the change from one guest to another: 30 levels were 23% of the gap off on average, and mostly too high. The tests of the method as it's run here weren't blind: the calculation, and our rules for which values count, were refined after results on those cases had been seen, though nothing was fitted to them."}, "values": {"host_band_gap_eV": 0.7, "stable_charges": [0, -1], "transition_levels": [{"charges": "0/-1", "rests_on": "a hydrogen-like model with r²SCAN's band mass", "above_valence_band_eV": 0.0, "below_conduction_band_eV": 0.7, "kind": "shallow acceptor"}]}}}, "agreement": "The functionals r²SCAN+rVV10, HSE06 and DD-RSH-CAM agree that this defect can turn negative (an acceptor level), and that it is stable at a charge of 0 and −1. A level counts here however deep it is, and needn't dope the crystal. The one level that can be compared is (0/−1): r²SCAN+rVV10, HSE06 and DD-RSH-CAM make it shallow by the same hydrogen-like model, and differ by under 1% of the gap. These results aren't independent: the hybrids start from r²SCAN+rVV10's structures and spins, or from each other's, and try no other charge, and r²SCAN+rVV10 takes HSE06's band edges.", "formation_energy_from_the_elements_in_mid_gap": {"about": "The guest comes from its element at 0 K, and any atom that it replaces returns to its own, so no compound limits their chemical potentials. The Fermi level is in the middle of HSE06's gap, and each method has its own lowest charge there. The elements have r²SCAN's structures and magnetic orders in each method, but for weak moments and moves worth under 0.05 eV, and any change that r²SCAN found in a larger supercell is added in each. Unless it's noted otherwise, the r²SCAN and rev-vdW-DF2 values are VASP's, shifted by our DFT code's difference from it on single points in r²SCAN. The HSE06 value comes from the same code and supercells as its levels, with no dispersion forces. The rev-vdW-DF2 value comes from single points in VASP on r²SCAN's structures and spins, at each charge within 0.5 eV of the lowest in r²SCAN. HSE06's and rev-vdW-DF2's formation energies haven't been checked against measurements.", "r²SCAN+rVV10": {"program": "VASP, shifted towards our DFT code", "charge": -1, "energy_eV": 1.13}, "HSE06": {"program": "our DFT code", "charge": -1, "energy_eV": 1.14, "by_charge_with_fermi_level_at_valence_band_top_eV": {"−1": 1.58}}, "rev-vdW-DF2": {"program": "VASP, shifted towards our DFT code", "charge": -1, "energy_eV": 1.01}, "agreement": {"on_the_sign": "they agree", "spread_eV": 0.13, "spread_as_percent_of_the_mean_size": 12}}, "explaining_quantities": {"about": "These are for the first supercell, and the charges that came out stable, except those whose energy is only an estimate. Each functional relaxes from the last one's structure, and stops once it's predicted to gain under 8 meV more (16 in r²SCAN, after its first step), so distances may be a few hundredths of an Å off its own minimum, or still the last one's. One k-point can split bonds that should be equal, by as much as 6% for a soft centre in a narrow gap, and so a splitting of that size doesn't show a real distortion. A guest's move off its site may be false too. Orbitals are Kohn–Sham ones at the supercell's one k-point, which misses the band edges, and count from that functional's own valence-band top with no correction for the cell's charge, so they aren't transition levels. The nearest atoms needn't all be bonded.", "host_band_edges_on_r²SCAN+rVV10's_structure_with_the_mean_potentials_aligned": {"r²SCAN+rVV10": {"valence_band_top_eV": 0.0, "conduction_band_bottom_eV": 0.66}, "HSE06": {"valence_band_top_eV": -0.18, "conduction_band_bottom_eV": 0.66}}, "host_static_permittivity_in_r²SCAN_principal_values": [23.5, 102.9, 102.9], "r²SCAN+rVV10": {"moments_and_shares": "within VASP's atomic spheres", "nearest_atoms_of_the_replaced_atom_Å": {"Bi": [3.05, 3.08, 3.11], "Te": [3.75, 3.81]}, "by_charge": {"-1": {"no_atom_moved_in_this_functional": true, "nearest_atoms_Å": {"Bi": [2.72, 2.74, 2.76], "Te": [3.89, 3.95]}, "guest_off_its_site_Å": 0.2, "largest_move_of_a_host_atom_Å": 0.24, "the_cell's_moment_μB": 0, "highest_filled_orbital": {"eV": -0.27, "percent_on_the_guest": 4}, "lowest_empty_orbital": {"eV": 1.15, "percent_on_the_guest": 0}}}}, "HSE06": {"moments_and_shares": "Hirshfeld's and Voronoi's, in our DFT code", "nearest_atoms_of_the_replaced_atom_Å": {"Bi": [3.05, 3.07, 3.09]}, "by_charge": {"-1": {"no_atom_moved_in_this_functional": true, "nearest_atoms_Å": {"Bi": [2.71, 2.73, 2.75]}, "guest_off_its_site_Å": 0.2, "largest_move_of_a_host_atom_Å": 0.24, "the_cell's_moment_μB": 0, "highest_filled_orbital": {"eV": -0.25, "percent_on_the_guest": 5}, "lowest_empty_orbital": {"eV": 1.43, "percent_on_the_guest": 1}}}}, "DD-RSH-CAM": {"moments_and_shares": "Hirshfeld's and Voronoi's, in our DFT code", "nearest_atoms_of_the_replaced_atom_Å": {"Bi": [3.05, 3.08, 3.11], "Te": [3.75, 3.81]}, "by_charge": {"-1": {"no_atom_moved_in_this_functional": true, "nearest_atoms_Å": {"Bi": [2.72, 2.74, 2.76], "Te": [3.89, 3.95]}, "guest_off_its_site_Å": 0.2, "largest_move_of_a_host_atom_Å": 0.24, "the_cell's_moment_μB": 0, "highest_filled_orbital": {"eV": -0.29, "percent_on_the_guest": 5}, "lowest_empty_orbital": {"eV": 1.25, "percent_on_the_guest": 1}}}}}, "structure": {"host": {"relaxed_in": "r²SCAN+rVV10", "relaxed_by": "our DFT code", "cell": {"a": 4.395, "c": 31.38}, "sites": [["Bi", "6c", 0, 0, 0.3984], ["Te", "3a", 0, 0, 0], ["Te", "6c", 0, 0, 0.2137]], "starting_structure": "a measured one from the Crystallography Open Database"}, "defect_in_r²SCAN+rVV10": {"supercell_vectors_Å": [[-10.987, 3.806, 0.0], [-2.197, 6.344, -10.46], [-2.197, -8.881, -10.46]], "the_16_nearest_atoms_from_the_guest_by_charge_Å": {"-1": [["Bi", -0.04, 2.29, 1.45], ["Bi", 2.01, -1.18, 1.45], ["Bi", -2.04, -1.18, 1.44], ["Te", 2.13, 1.17, -3.03], ["Te", -2.23, 1.16, -3.05], ["Te", -0.03, -2.6, -3.04], ["Te", -2.15, -3.76, -0.23], ["Te", 2.18, 3.77, -0.19], ["Te", 4.36, 0.03, -0.2], ["Te", -4.36, 0.03, -0.21], ["Te", 2.19, -3.77, -0.2], ["Te", -2.21, 3.77, -0.2], ["Te", 2.17, 1.24, 3.63], ["Te", -2.25, 1.22, 3.63], ["Te", -0.03, -2.59, 3.62], ["Bi", 4.37, 2.52, 1.56]]}}}, "notes": {"on all the methods": ["Charges from +1 to −1 were calculated, in a supercell of 50 atoms whose images lie 11.6 Å apart. There, at one mean-value k-point, away from Γ, VASP relaxed 46 defect structures with PBEsol, and then, with r²SCAN+rVV10, the best at each charge that the defect held. A relaxation stops, often at its first step in the second functional, once it is predicted to gain under 4 meV more in the first or 8 meV in the second (16 after its first step), and that gain is counted. One that runs out of steps may have up to 50 meV left. The size correction (after Kumagai and Oba) uses a static permittivity of 23 to 103 by axis. Of the structures in PBEsol, 16 began from random distortions on the reported site, at charges of +1 and −1, and nine of these came to no usable end. Where PBEsol left other forms near the best there, the lowest few were relaxed in r²SCAN+rVV10 too. Last, three in PBEsol began from the best structure of a nearby charge. That stage found no clearly lower state that is counted. Each of two sites of Te had its own search through the charges. The numbers here are for the site Te2, on which the defect costs least in r²SCAN+rVV10, to within 0.05 eV, at a charge of +1.", "The levels on the other site are only for information, and are from r²SCAN+rVV10's energies in the first supercell, counted from HSE06's valence-band top. On Te1 it costs 0.06 eV more in mid-gap, and has (0/−1) shallow, under 0.01 eV from the valence-band top by a hydrogen-like model.", "Only the nearest neighbours are listed, so longer bonds may be left out.", "An element's sites are numbered in the order in which the structure lists them.", "Every value leaves out spin–orbit coupling, which in r²SCAN+rVV10 narrows the host's gap by 0.60 eV (88%).", "The host was relaxed with its symmetry kept. On a coarser k-mesh that both codes took, VASP's gap with the supercell's PAW files differs from our DFT code's in HSE06 by −0.060 eV (−7.1%), and in DD-RSH-CAM by −0.023 eV (−3.4%). The conduction-band bottom is set by our DFT code's gap, so depths below it from VASP's cells would change by as much against VASP's own.", "DD-RSH-CAM's share of exact exchange comes from the electronic permittivity in r²SCAN, and wasn't made self-consistent. Fitted to the screening in the random-phase approximation on r²SCAN's bands, its inverse range is 1.16 Å⁻¹.", "Spin–orbit coupling closes the host's gap in r²SCAN, or nearly does, and may invert its bands, so that gap's change may understate how far the edges move.", "The search can still miss a lower structure. In 91 settled defects of a random sample, twelve further random starting structures at each charge that they held lowered the least energy at some Fermi level by over 0.1 eV in 11, in r²SCAN's first supercell. The median of those falls was 0.4 eV (17% of the gap), and the largest 1.9 eV. Counting unstable charges too, 27 of 424 states fell by over 0.1 eV. This record's values include no such further random structures.", "To scale any error here, 0.1 eV is 12% of this crystal's gap in HSE06. The tests and other runs of ours that the methods' notes cite mostly used earlier builds of the programs."], "on r²SCAN+rVV10": ["Aligned by the mean electrostatic potential, HSE06's valence-band top lies 0.18 eV below r²SCAN+rVV10's, and its conduction-band bottom level with r²SCAN+rVV10's, whose gap is 0.66 eV with the supercell's settings. Unless it is said below, a deep level stays put while those edges move, so its depth changes by that edge's shift.", "With r²SCAN+rVV10, VASP also relaxed the states that are stable or nearly so in a larger supercell, of 95 atoms whose images lie 15.2 Å apart, and corrected them likewise. That changed their energies by +0.25 eV at +1 and −0.06 eV at −1. In that cell they and the perfect crystal were last relaxed with four k-points in place of one, which by itself changed their energies by up to 0.15 eV. One more state was run in that cell, but at a charge of 0 in a form that isn't r²SCAN+rVV10's stable one, a carrier that was held in the first cell didn't stay localised there by our test, which can be too strict, so its energy is less sure. The results include those changes, while the structures are the first cell's. Any other charge takes the change of the nearest one that was repeated. Counting from the valence-band top, the first cell alone gave (+1/−1) at 0.05 eV.", "The level (0/−1) is shallow: no deeper state of its hole was found by a search that began in PBEsol, and a hydrogen-like model with a calculated band mass of 0.22 free-electron masses binds it by under 0.01 eV. No positive state was found to be stable in the gap (though the crossing (+1/−1) lies only 0.10 eV inside the valence band).", "At a charge of −1, it has 3 Bi at 2.72 to 2.76 Å, where Te had 3 Bi at 3.06 Å.", "At a charge of +1 it or the atoms near it can rearrange, but the best such structure that was found misses being stable by 0.20 eV where it comes nearest: it has 1 Te at 2.53 Å and 2 Bi at 2.79 to 2.89 Å, where Te had 3 Bi at 3.06 Å (of which 1 Bi is now 3.87 Å away), and lies 0.6 Å off the site, and one Te atom has moved 0.8 Å towards the defect's site.", "The chemical potentials rest on energies at 0 K in r²SCAN+rVV10, by our DFT code, of the elements, the host and any competing phases, each relaxed within its symmetry and searched for lower magnetic states in small cells. Those phases were picked from lists of known and predicted crystals by earlier calculations and learned potentials' estimates, so one may have been missed. Unmeasured cells that seem to be only the host with a little of the guest weren't counted.", "The potentials depend on a compound of which our lists have no measured structure. If it isn't really so stable, the defect would usually cost less."], "on HSE06": ["Our DFT code then relaxed the perfect cell and four of the defect's structures in HSE06, on the same lattice but without dispersion forces. The perfect cell's atoms moved by up to 0.03 Å, which gained 0.03 eV, and the defect's structures were given the same moves beforehand. The valence-band top and the gap of 0.86 eV are HSE06's by our DFT code for the crystal's own cell, whose atoms were relaxed likewise, but on a k-mesh and with its symmetry kept. That widened the gap by 0.02 eV.", "At each structure's end our DFT code searched for a lower electronic state, with the net spin free. The atoms were held in that search, so it can miss a state that is lower only once they have moved. For the states that count it found none more than 0.03 eV lower.", "With r²SCAN+rVV10, VASP also relaxed the states that are stable or nearly so in a larger supercell, of 95 atoms whose images lie 15.2 Å apart, and corrected them likewise. That changed their energies by +0.25 eV at +1 and −0.06 eV at −1. In that cell they and the perfect crystal were last relaxed with four k-points in place of one, which by itself changed their energies by up to 0.15 eV. One more state was run in that cell, but at a charge of 0 in a form that isn't r²SCAN+rVV10's stable one, a carrier that was held in the first cell didn't stay localised there by our test, which can be too strict, so its energy is less sure. HSE06 wasn't run in that cell, and its energies at those charges are given the same changes. Any other charge takes the change of the nearest one that was repeated.", "As the Fermi level rises through the gap, the defect's charge goes from 0 to −1. (0/−1) is shallow: no deeper state of its hole was found, and a hydrogen-like model with a calculated band mass of 0.22 free-electron masses binds it by under 0.01 eV. No positive state was found to be stable in the gap (though the crossing (+1/−1) lies only 0.01 eV inside the valence band).", "Counting from the valence-band top, the study from r²SCAN+rVV10's energies, in HSE06's gap of 0.84 eV on r²SCAN's structure, has (0/−1) shallow, under 0.01 eV from the valence-band top by a hydrogen-like model.", "At a charge of −1, it has 3 Bi at 2.71 to 2.75 Å, where Te had 3 Bi at 3.05 Å.", "At a charge of +1 it can rearrange, but the best such structure that was found misses being stable by 0.02 eV where it comes nearest: it has 1 Te at 2.52 Å and 2 Bi at 2.77 to 2.86 Å, where Te had 3 Bi at 3.05 Å (of which 1 Bi is now 3.90 Å away), and lies 0.6 Å off the site, and one Te atom has moved 0.8 Å towards the defect's site.", "The defect's own relaxation in HSE06 gained 0.04 eV at +1, 0.02 eV at 0 and 0.00 eV at −1.", "These further numbers aren't settled. Another state at a charge of 0 isn't counted, since some of the charge is in a band. If it is counted, then by HSE06's own states, at +1, 0 and −1, (0/−1) lies 0.30 eV inside the valence band. The energy of so spread a hole depends on the cell. At its one k-point, the perfect crystal's highest filled level lies 0.29 eV below the valence-band top, and the hole gains up to 0.07 eV by exchange with itself.", "A shallow level's depth isn't the hybrid's own, since the model takes the mass and permittivity that the study in r²SCAN used."], "on DD-RSH-CAM": ["Our DFT code then relaxed the perfect cell and four of the defect's structures in DD-RSH-CAM, on the same lattice but without dispersion forces. The perfect cell's atoms hardly moved. The valence-band top and the gap of 0.70 eV are DD-RSH-CAM's by our DFT code for the crystal's own cell, whose atoms were relaxed likewise, but on a k-mesh and with its symmetry kept. That hardly changed the gap. DD-RSH-CAM's share of exact exchange falls from 100% at short range to 4% at long range, which is the inverse of the crystal's electronic permittivity, and is half way between at 0.4 Å.", "At each structure's end our DFT code searched for a lower electronic state, with the net spin free. The atoms were held in that search, so it can miss a state that is lower only once they have moved. For the states that count it found none more than 0.03 eV lower.", "With r²SCAN+rVV10, VASP also relaxed the states that are stable or nearly so in a larger supercell, of 95 atoms whose images lie 15.2 Å apart, and corrected them likewise. That changed their energies by +0.25 eV at +1 and −0.06 eV at −1. In that cell they and the perfect crystal were last relaxed with four k-points in place of one, which by itself changed their energies by up to 0.15 eV. One more state was run in that cell, but at a charge of 0 in a form that isn't r²SCAN+rVV10's stable one, a carrier that was held in the first cell didn't stay localised there by our test, which can be too strict, so its energy is less sure. DD-RSH-CAM wasn't run in that cell, and its energies at those charges are given the same changes. Any other charge takes the change of the nearest one that was repeated.", "As the Fermi level rises through the gap, the defect's charge goes from 0 to −1. (0/−1) is shallow: no deeper state of its hole was found, and a hydrogen-like model with a calculated band mass of 0.22 free-electron masses binds it by under 0.01 eV. No positive state was found to be stable in the gap (though the crossing (+1/−1) lies only 0.15 eV inside the valence band).", "Counting from the valence-band top, the study from r²SCAN+rVV10's energies, in HSE06's gap of 0.8 eV, has (0/−1) shallow, under 0.01 eV from the valence-band top by a hydrogen-like model.", "At a charge of −1, it has 3 Bi at 2.72 to 2.76 Å, where Te had 3 Bi at 3.06 Å.", "At a charge of +1 it can rearrange, but the best such structure that was found misses being stable by 0.30 eV where it comes nearest: it has 1 Te at 2.52 Å and 2 Bi at 2.78 to 2.88 Å, where Te had 3 Bi at 3.06 Å (of which 1 Bi is now 3.88 Å away), and lies 0.6 Å off the site, and one Te atom has moved 0.8 Å towards the defect's site.", "The defect's own relaxation in DD-RSH-CAM gained 0.01 eV at +1, 0.01 eV at 0 and 0.00 eV at −1.", "These further numbers aren't settled. Another state at a charge of 0 isn't counted, since some of the charge is in a band. If it is counted, then by DD-RSH-CAM's own states, at +1, 0 and −1, (0/−1) lies 0.34 eV inside the valence band. The energy of so spread a hole depends on the cell. At its one k-point, the perfect crystal's highest filled level lies 0.32 eV below the valence-band top, and the hole gains up to 0.07 eV by exchange with itself.", "A shallow level's depth isn't the hybrid's own, since the model takes the mass and permittivity that the study in r²SCAN used."]}, "run_times": ["HSE06 single point, with a search for lower states, in our DFT code (50 atoms): 195 s on 8 vCPUs (AMD EPYC).", "HSE06 relaxation, with a search for lower states, in our DFT code (50 atoms): 16 s on one H200.", "HSE06 band edges of the host in our DFT code, 2 runs (5 atoms): 8 to 13 s each on 16 vCPUs (AMD EPYC, Intel Xeon).", "HSE06 relaxation of the host's own cell in our DFT code (5 atoms): 56 s on 8 vCPUs (Intel Xeon).", "HSE06 relaxation, with a search for lower states, in our DFT code, 4 runs (50 atoms): 408 to 2,363 s each on 8 vCPUs (Intel Xeon).", "DD-RSH-CAM single point, with a search for lower states, in our DFT code (50 atoms): 228 s on 8 vCPUs (AMD EPYC).", "DD-RSH-CAM relaxation, with a search for lower states, in our DFT code, 5 runs (50 atoms): 136 to 2,037 s each on 8 vCPUs (AMD EPYC, Intel Xeon).", "DD-RSH-CAM band edges of the host in our DFT code (5 atoms): 8 s on 16 vCPUs (AMD EPYC).", "DD-RSH-CAM relaxation of the host's own cell in our DFT code (5 atoms): 15 s on 8 vCPUs (AMD EPYC).", "HSE06 single point of a reference in our DFT code, 2 runs (3 to 4 atoms): 9 to 22 s each on 8 vCPUs (AMD EPYC).", "r²SCAN+rVV10 single point, with a search for lower states, in our DFT code, 2 runs (50 atoms): 40 to 91 s each on 8 vCPUs (AMD EPYC, Intel Xeon).", "r²SCAN+rVV10 single point of a reference in our DFT code, 2 runs (3 to 4 atoms): 5 to 6 s each on 8 vCPUs (AMD EPYC, Intel Xeon)."]}